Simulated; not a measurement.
{"formula": "Sr3MgCoO6", "space_group": "C2/c", "property": "Bader charges", "method": {"name": "r²SCAN+U (U = 2.3 eV on Co), with Bader's analysis of the density", "program": "our DFT code", "known_error": "In our tests on over 100 crystals, our DFT code's and VASP's mean charges of an element differed by 0.01 e in the median, and by about 0.3 e at most, in perchlorates, where our DFT code's match a calculation with all the electrons."}, "notes": ["A Bader charge is not an oxidation state: in a salt it's usually smaller, and in an alloy it also counts how the atoms share the space.", "Our own script averages the atoms' charges, and gives any maximum of the density on a bond between two like atoms of a non-metal or metalloid to those atoms.", "The remaining notes are on the crystal's structure and ground state.", "The crystal's structure is within 0.1 Å of space group R-3c.", "In our tests on oxides, the gap in r²SCAN with a U missed measured ones by 0.5 eV on average, and was about as often too wide as too narrow.", "r²SCAN+U can choose the wrong magnetic order, or give one to a crystal that really has none.", "With a U, an order of the d orbitals can distort a crystal far more than it really does."], "caution": "The crystal's structure or ground state is in some doubt; see the notes after the results.", "structure": {"cell": {"a": 9.005, "b": 9.539, "c": 6.595, "beta": 94.61}, "sites": [["Sr", "4e", 0, 0.1153, 0.25], ["Sr", "8f", 0.1832, 0.4325, 0.3844], ["Mg", "4e", 0, 0.7488, 0.25], ["Co", "4c", 0.25, 0.25, 0], ["O", "8f", 0.0681, 0.3442, 0.038], ["O", "8f", 0.13, 0.0935, 0.9116], ["O", "8f", 0.223, 0.3138, 0.722]], "relaxed_in": "r²SCAN+U (U = 2.3 eV on Co)", "starting_structure": "a guess, made by putting other elements into another crystal's structure, and relaxing or resizing it with learned potentials"}, "values": {"mean_charges_e": {"Sr": 1.58, "Mg": 1.74, "Co": 1.6, "O": -1.35}, "mean_basin_volumes_Å3": {"Sr": 15.7, "Mg": 5.0, "Co": 6.8, "O": 13.7}}, "ground_state": {"method": "r²SCAN+U", "program": "our DFT code", "energy_above_hull_meV_per_atom": 0, "magnetic_order": "ferromagnetic", "kind_of_order_is_decided_in_this_method": false}, "notes_on_the_results": {"notes": ["The remaining notes are on the crystal's structure and ground state.", "The crystal's relaxation began in space group R-3c with 22 atoms in the primitive cell, and didn't keep that symmetry.", "The magnetic order is undecided, since the lowest states are too close to rank with confidence.", "The gap depends on the order: in r²SCAN+U and on the same k-points, another state, with opposed spins and no net moment, has a gap that is 0.15 eV wider."]}, "run_times": {"this_property": ["Our DFT code, r²SCAN+U single point with Bader charges (22 atoms, 128 k-points, spin-polarised): 58 s on 16 vCPUs (AMD EPYC)."]}}